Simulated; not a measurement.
{"formula": "La2MgPd4Ga3", "space_group": "P-4m2", "property": "relaxed structure and formation energy", "method": {"name": "r²SCAN", "program": "dft", "known_error": "On alloys and other crystals with few anions or none in our tests, it missed measured formation enthalpies by 0.05 eV per atom and volumes by 1.5% on average. Its competing phases and elements may have used any of our builds. Put on one zero, their energies agreed within 0.13 meV per atom in nine of ten, but about one magnetic run in fifty ended in another state."}, "notes": ["A learned potential took the relaxation's first steps, and DFT finished it. No distortion of lower symmetry was looked for, except any that an order of spins or orbitals brings, so the crystal may be unstable against one.", "The hull is built from a list of measured and predicted phases of these elements, in the same method. Most of those were relaxed by a learned potential and then loosely by DFT, which in a few left the potential's cell as it was.", "In our tests the cohesive energies of 22 transition metals missed by 0.4 eV per atom on average, and a compound carries its elements' errors in proportion.", "The states at the Fermi level are averaged over about 0.1 eV.", "A label such as Pd1 counts that element's sites, in the structure's order.", "Our list of phases has no other structure of this formula, so none was compared."], "structure": {"cell": {"a": 4.338, "c": 10.632}, "sites": [["La", "2g", 0, 0.5, 0.2593], ["Mg", "1a", 0, 0, 0], ["Pd", "1c", 0.5, 0.5, 0.5], ["Pd", "1d", 0, 0, 0.5], ["Pd", "2g", 0, 0.5, 0.8602], ["Ga", "1b", 0.5, 0.5, 0], ["Ga", "2g", 0, 0.5, 0.6218]], "relaxed_in": "r²SCAN", "before_relaxation": {"source": "a calculated one from the Alexandria database", "space_group": "P-4m2", "cell": {"a": 4.327, "c": 10.862}, "sites": [["La", "2g", 0, 0.5, 0.2593], ["Mg", "1a", 0, 0, 0], ["Pd", "1c", 0.5, 0.5, 0.5], ["Pd", "1d", 0, 0, 0.5], ["Pd", "2g", 0, 0.5, 0.8588], ["Ga", "1b", 0.5, 0.5, 0], ["Ga", "2g", 0, 0.5, 0.624]]}}, "values": {"formation_energy_eV_per_atom": -0.824, "energy_above_hull_meV_per_atom": 22, "cohesive_energy_eV_per_atom": 4.27, "band_gap_eV": 0.0, "states_at_fermi_level_per_eV_per_atom": 0.63, "unenhanced_sommerfeld_coefficient_mJ_per_K2_per_mol_of_atoms": 1.48, "density_g_per_cm3": 7.78, "volume_Å3_per_atom": 20.0, "magnetic_order": "none", "dimensions_of_bonding": 3, "is_polar": false, "nearest_neighbours_Å": {"Pd–Ga": 2.53, "Mg–Pd": 2.63, "La–Ga": 3.32}, "neighbours": {"La": "6 Ga (4 at 3.32 and 2 at 3.51 Å), 8 Pd (4 at 3.32 and 4 at 3.35 Å) and 2 Mg at 3.51 Å", "Mg": "4 Pd at 2.63 Å, 4 Ga at 3.07 Å and 4 La at 3.51 Å [distorted cuboctahedron]", "Pd1 and Pd2": "4 Ga at 2.53 Å, 4 Pd at 3.07 Å and 4 La at 3.35 Å [distorted cuboctahedron]", "Pd3": "3 Ga (1 at 2.53 and 2 at 2.63 Å), 2 Mg at 2.63 Å and 4 La at 3.32 Å", "Ga1": "4 Pd at 2.63 Å, 4 Mg at 3.07 Å and 4 La at 3.51 Å [distorted cuboctahedron]", "Ga2": "5 Pd at 2.53 Å and 4 La at 3.32 Å"}, "lowest_mixture_of_other_formulas": [{"formula": "La3Pd4Ga4", "space_group": "Immm", "share_of_atoms": 0.55, "formation_energy_eV_per_atom": -0.882, "structure_is_by_analogy": true}, {"formula": "LaPd2Ga2", "space_group": "P4/nmm", "share_of_atoms": 0.25, "formation_energy_eV_per_atom": -0.87, "structure_is_from": "the Materials Project"}, {"formula": "MgPd", "space_group": "Pm-3m", "share_of_atoms": 0.2, "formation_energy_eV_per_atom": -0.717, "structure_is_from": "the Materials Project"}], "energy_above_that_mixture_meV_per_atom": 22}, "notes_on_the_results": {"notes": ["The formation energy is relative to double hcp La, hcp Mg, fcc Pd (ferromagnetic in r²SCAN, unlike the real metal; the moments lower that metal by about 10 meV per Pd atom) and α-Ga.", "No lower state came from starting with parallel or opposed spins."]}, "run_times": {"relaxation_and_ground_state": ["The learned potential PET-MAD, first guess at the structure, which DFT may not use (10 atoms): 11 s on 4 vCPUs (Intel Xeon).", "r²SCAN single point, 8 runs (10 atoms): from 11 s (196 k-points, light settings) to 37 s (192 k-points, spin-polarised, light settings) on 4 vCPUs (AMD EPYC), summing to 2.9 min.", "r²SCAN single point, 4 runs (20 atoms, spin-polarised, light settings): from 18 s (98 k-points) to 34 s (96 k-points) on 16 vCPUs (AMD EPYC), summing to 95 s.", "r²SCAN relaxation, 2 runs (10 atoms): 18 s (196 k-points, 7 steps) and 23 s (432 k-points, 6 steps) on 16 vCPUs (AMD EPYC).", "r²SCAN single point with band energies (10 atoms, 256 k-points, bands at 115 k-points): 15 s on 16 vCPUs (AMD EPYC).", "Together these used 53 vCPU-minutes."]}}